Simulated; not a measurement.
{"formula": "Sr2Zn2As3", "space_group": "C2/m", "property": "point defect", "of": {"defect": "O on As's site", "site": ["As", "4i", 0.3498, 0, 0.7059]}, "method": {"name": "HSE06 supercell at one k-point, with the atoms held where r²SCAN left them after a search in PBEsol, and corrected for its size", "program": "VASP 6.6.1, with our DFT code for the band gap and the permittivities, and pydefect 0.10.1 for the correction", "known_error": "Twenty donors' levels were 0.13 eV from measured ones on average, but the eight deeper than 0.1 eV were 0.3 off and the worst 1.2."}, "notes": ["Charges from +1 to −1 were calculated, in a supercell of 56 atoms whose images lie 10.4 Å apart. There, at one mean-value k-point, away from Γ, VASP relaxed 13 defect structures with PBEsol, and then, with r²SCAN, the best at each charge that the defect held. A relaxation stops, often at its first step in the second functional, once it is predicted to gain under 4 meV more in the first or 8 meV in the second, and that gain is counted. One that runs out of steps may have up to 50 meV left. The size correction (after Kumagai and Oba) uses a static permittivity of 16.5 to 18.8 by axis, from our DFT code's perturbation theory with r²SCAN. That functional gives this crystal a direct gap of only 0.40 eV, so the permittivity is a rough one, from a coarse k-mesh that avoids the points of high symmetry. Of three sites it is on the one that is lowest at a charge of +1, by 0.33 and 0.42 eV in PBEsol. Its other charges were started only there, and on another site its levels may differ.", "Only the nearest neighbours are listed, so longer bonds may be left out."], "caution": "Some of these results are doubtful; see the notes after them.", "values": {"host_band_gap_eV": 0.65, "stable_charges": [1, 0], "further_charges_may_be_stable": true, "transition_levels": [{"charges": "+1/0", "above_valence_band_eV": null, "below_conduction_band_eV": null}]}, "structure": {"cell": {"a": 16.28, "b": 4.28, "c": 11.967, "beta": 126.31}, "sites": [["Sr", "4i", 0.1069, 0, 0.4505], ["Sr", "4i", 0.2337, 0, 0.8369], ["Zn", "4i", 0.0879, 0, 0.1493], ["Zn", "4i", 0.4618, 0, 0.187], ["As", "4i", 0.109, 0, 0.9563], ["As", "4i", 0.3498, 0, 0.7059], ["As", "4i", 0.4252, 0, 0.3751]], "relaxed_in": "r²SCAN", "starting_structure": "a measured one from the Crystallography Open Database"}, "ground_state": {"method": "r²SCAN", "program": "our DFT code", "energy_above_hull_meV_per_atom": 0, "magnetic_order": "none"}, "notes_on_the_results": {"notes": ["VASP then ran HSE06 on two of the defect's structures and on the perfect cell, with the atoms held. Those are the states that were stable in r²SCAN or might become so, and the hybrid hasn't tested any other charge. The valence-band top is the perfect cell's highest level, moved by r²SCAN's step from its k-point to the true top, and the gap of 0.7 eV is HSE06's by our DFT code.", "As the Fermi level rises through the gap, the defect's charge goes from +1 to 0. (+1/0) isn't settled: at a charge of 0, not every starting structure settled in the search for a distortion that traps its electron. It isn't known whether the defect can turn negative.", "Counting from the valence-band top, the study from r²SCAN's energies, in the same gap, has (+1/−1) unsettled at 0.60 eV.", "At a charge of +1, it has 2 Zn at 2.00 to 2.07 Å, where As had 3 Zn at 2.53 to 2.56 Å (of which 1 Zn is now 3.87 Å away), and lies 0.8 Å off the site, and one Zn atom has moved 0.9 Å away from the defect's site.", "The remaining notes are on the crystal's structure and ground state.", "In r²SCAN, a gap as narrow as this crystal's is often half the real one, or less."]}, "run_times": {"this_property": ["Our DFT code, r²SCAN single point (14 atoms, 36 k-points): 15 s on 4 vCPUs (AMD EPYC).", "Our DFT code, HSE06 single point with band energies (14 atoms, 54 k-points, bands at 6 k-points): 5.1 min on 16 vCPUs (AMD EPYC).", "Our DFT code, r²SCAN single point with band energies (14 atoms, 81 k-points, bands at 4 k-points): 19 s on 4 vCPUs (AMD EPYC).", "Our DFT code, r²SCAN DFPT permittivity and Born charges with their ground state (14 atoms, 30 k-points): 3.9 min on 16 vCPUs (AMD EPYC).", "Our DFT code, r²SCAN DFPT Γ-point phonons with their ground state (14 atoms, 30 k-points): 14 min on 16 vCPUs (AMD EPYC).", "pydefect, finite-size charge corrections, 14 runs: 2 to 3 s each on 4 vCPUs, summing to 30 s.", "Its runs, timed or not, include those on the perfect crystal, and the semilocal search for the defect's structures."]}}